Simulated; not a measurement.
{"formula": "SrAg8In3", "space_group": "R3m", "property": "electric field gradients and quadrupole couplings", "method": {"name": "r²SCAN", "program": "dft", "known_error": "In our tests on 74 crystals, 83 quadrupole couplings of various elements lay typically 10% from the measured ones, and within 25% four times in five, though small ones can be far off."}, "notes": ["The gradients are for atoms at rest. Vzz is the tensor's principal value of largest size. A coupling is the size of eQVzz/h, for the isotope's tabulated quadrupole moment Q (Stone, IAEA, INDC(NDS)-0833, 2021). A site's number counts its element's sites in the structure's order.", "Spin–orbit coupling is left out, which can move the gradients at and beside In. In our tests it moved some heavy elements' by next to nothing, and Bi's in Bi₂Se₃ by over half."], "caution": "Some of these results are doubtful; see the notes after them.", "values": {"sites": {"Sr": {"Vzz_1e21_V_per_m2": -1.43, "asymmetry": 0.0, "isotope": "87Sr", "quadrupole_coupling_size_MHz": 10.6, "highest_NQR_line_MHz": 1.76}, "Ag1": {"Vzz_1e21_V_per_m2": -9.05, "asymmetry": 0.0}, "Ag2": {"Vzz_1e21_V_per_m2": -11.4, "asymmetry": 0.0}, "Ag3": {"Vzz_1e21_V_per_m2": -8.24, "asymmetry": 0.14}, "Ag4": {"Vzz_1e21_V_per_m2": -10.5, "asymmetry": 0.28}, "In1": {"Vzz_1e21_V_per_m2": 4.51, "asymmetry": 0.0, "Vzz_axis": "along c (towards a neighbouring In)", "isotope": "115In", "quadrupole_coupling_size_MHz": 84.1, "highest_NQR_line_MHz": 14.0}, "In2": {"Vzz_1e21_V_per_m2": -0.76, "asymmetry": 0.0, "Vzz_axis": "along c (towards a neighbouring In)", "isotope": "115In", "quadrupole_coupling_size_MHz": 14.2, "highest_NQR_line_MHz": 2.37}, "In3": {"Vzz_1e21_V_per_m2": -7.6, "asymmetry": 0.0, "Vzz_axis": "along c (towards a neighbouring Sr)", "isotope": "115In", "quadrupole_coupling_size_MHz": 142, "highest_NQR_line_MHz": 23.6}}}, "structure": {"cell": {"a": 5.565, "c": 27.958}, "sites": [["Sr", "3a", 0, 0, 0], ["Ag", "3a", 0, 0, 0.1872], ["Ag", "3a", 0, 0, 0.6873], ["Ag", "9b", 0.1657, 0.8343, 0.7721], ["Ag", "9b", 0.1676, 0.8324, 0.2684], ["In", "3a", 0, 0, 0.385], ["In", "3a", 0, 0, 0.501], ["In", "3a", 0, 0, 0.8719]], "relaxed_in": "r²SCAN", "starting_structure": "a calculated one from the Alexandria database"}, "ground_state": {"method": "r²SCAN", "program": "dft", "energy_above_hull_meV_per_atom": 90, "magnetic_order": "none"}, "notes_on_the_results": {"notes": ["At In2, a coarser mesh of k-points changes the gradient by 25%.", "At In3, a coarser mesh of k-points changes the gradient by 6%.", "By Löwdin's projections, In1's p orbital along the axis of Vzz holds 0.73 electrons, and the two across it 0.84 each on average; In2's p orbital along the axis of Vzz holds 0.71 electrons, and the two across it 0.72 each on average; In3's p orbital along the axis of Vzz holds 0.90 electrons, and the two across it 0.72 each on average. These counts move charge from anions to cations, so they compare only between sites with like neighbours, and to about 0.03 electron. In our tests an imbalance of under 0.2 electron followed the gradient poorly.", "At Sr, Ag1, Ag2, Ag3 and Ag4, a coarser mesh of k-points may change the gradient by up to a quarter, or by 0.04 × 10²¹ V/m² where it is small."]}, "run_times": {"this_property": ["r²SCAN single point with electric field gradients (12 atoms, 864 k-points): 44 s on 16 vCPUs (Intel Xeon).", "r²SCAN single point with electric field gradients (12 atoms, 392 k-points): 73 s on 4 vCPUs (Intel Xeon).", "r²SCAN single point (12 atoms, 392 k-points): 62 s on 4 vCPUs (Intel Xeon).", "Together these used 21 vCPU-minutes."]}}